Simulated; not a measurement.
{"material": "amorphous Hf₀.₇Ta₀.₃O₁.₈₄N₀.₂ on GaN", "family": "amorphous insulators on GaN and silicon carbide", "design": {"channel": "GaN", "host": "Hf", "guest": "Ta", "share": 0.3, "nitrogen": 0.1}, "what": "one cell of amorphous Hf₀.₇Ta₀.₃O₁.₈₄N₀.₂", "formula": "Hf23Ta10N6O62", "method": "Quenched from the melt with the learned potential PET-MAD, which also gave the vibrations, and relaxed with its cell in r²SCAN (our DFT code). The gap with vibrations is from one snapshot, so its difference from the gap at rest is noisy. A gap is at Γ. It passes over one filled level for every 20 anions, and up to as many empty ones that are spread over fewer than ten atoms. The optical permittivity is from r²SCAN in VASP.", "check_against_measurements": {"summary": "Barriers for holes were compared with 18 photoemission values from three groups, mostly of simple oxides on GaN. A change of insulator within one group's values was 0.63 eV off, against 1.03 eV for predicting no change, but among the metal oxides alone it was hardly better than predicting no change. Barriers for electrons failed the same check (1.6 eV off, no better than no change), and oxynitrides, the interface's own dipole and the other properties are unchecked.", "properties": {"barrier for holes": {"bar": "missed, with an error in a change of 0.63 eV, where 0.5 was allowed and predicting no change gives 1.03", "least_change_taken_as_resolved": "0.65 eV"}}, "failed": {"barrier for electrons": "an error in a change of 1.63 eV, against a bar of 0.50 and 1.60 for predicting no change"}}, "known_limit": "Against 12 measured cases on GaN and SiC, ten of this method's conduction edges were within about 0.8 eV, as often high as low. MgO's was about 3 eV too low, and that of an oxide of Al and Ti 1.5 eV too high. So a change in the barrier for electrons between insulators was no better than predicting none.", "caveats": ["By our own rule, a cell is partly crystallised if its cations' strongest Bragg peak is over half a perfect crystal's. Glassy ones have 0.15 to 0.4 of it, and some lie between.", "The hybrid's gaps of these glasses can miss those of real films by about 2 eV either way. Silica's is 9.9 eV against a measured 8.9 (Afanas'ev and Stesmans, 2000), and MgO's barriers on GaN are 2.3 eV for holes and 0.1 for electrons, against a measured 1.2 and 2.8 (Supardan and colleagues, 2019)."], "quench_ps": 13.8, "partly_crystallised": false, "density_g_cm3": 8.942, "optical_permittivity_zz": 4.577, "gap_ev": {"r2scan": 3.761, "hse06": 4.748, "dielectric_dependent_pbe0": 5.235, "dielectric_dependent_pbe0_with_vibrations": 4.93}, "cations": {"Hf": {"anions_around": 6.652, "median_bond_angstrom": 2.131}, "Ta": {"anions_around": 5.9, "median_bond_angstrom": 1.989}}, "largest_force_left_ev_angstrom": 0.032, "structure_from_learned_potential": {"lattice_angstrom": [[10.901, 0.0, 0.0], [0.0, 10.901, 0.0], [0.0, 0.0, 10.901]], "sites_fractional": [["O", 0.0614, 0.8157, 0.5109], ["O", 0.7407, 0.7335, 0.5441], ["O", 0.9799, 0.9628, 0.858], ["O", 0.2246, 0.1664, 0.9111], ["Hf", 0.5819, 0.4261, 0.7761], ["Ta", 0.399, 0.883, 0.0286], ["N", 0.7268, 0.7533, 0.8446], ["Hf", 0.4619, 0.6708, 0.2671], ["O", 0.2178, 0.5506, 0.5864], ["O", 0.3799, 0.9001, 0.8475], ["Hf", 0.1441, 0.1583, 0.3111], ["O", 0.1947, 0.6953, 0.3148], ["Ta", 0.9129, 0.7335, 0.4833], ["O", 0.8969, 0.5534, 0.4499], ["O", 0.884, 0.0586, 0.0586], ["Hf", 0.077, 0.1796, 0.6128], ["Hf", 0.806, 0.8966, 0.2444], ["Hf", 0.764, 0.5461, 0.2901], ["O", 0.8301, 0.5686, 0.1022], ["Hf", 0.782, 0.6203, 0.7148], ["O", 0.0185, 0.5255, 0.2466], ["O", 0.4599, 0.3003, 0.0333], ["O", 0.7834, 0.8123, 0.0796], ["Hf", 0.3615, 0.4883, 0.9733], ["O", 0.3545, 0.6759, 0.9257], ["O", 0.2155, 0.8639, 0.0324], ["O", 0.933, 0.7205, 0.6659], ["O", 0.5292, 0.2395, 0.4285], ["O", 0.1352, 0.123, 0.1145], ["N", 0.6758, 0.0393, 0.5339], ["O", 0.1608, 0.3639, 0.3445], ["N", 0.3806, 0.8269, 0.199], ["O", 0.8164, 0.3746, 0.2593], ["Hf", 0.1705, 0.7109, 0.9123], ["N", 0.5449, 0.8884, 0.6821], ["O", 0.6934, 0.2907, 0.8801], ["O", 0.9313, 0.0443, 0.6192], ["O", 0.5011, 0.6973, 0.4511], ["O", 0.6428, 0.8702, 0.3112], ["N", 0.1818, 0.0336, 0.6809], ["Ta", 0.1184, 0.4646, 0.6961], ["Hf", 0.6881, 0.6423, 0.0049], ["Hf", 0.5172, 0.7512, 0.8062], ["Hf", 0.3393, 0.9096, 0.6628], ["O", 0.1911, 0.3097, 0.7087], ["O", 0.8241, 0.0806, 0.2895], ["O", 0.9955, 0.25, 0.2445], ["Ta", 0.8473, 0.2184, 0.1592], ["O", 0.4819, 0.1361, 0.8438], ["Hf", 0.9795, 0.3834, 0.3837], ["Ta", 0.3928, 0.5827, 0.5431], ["O", 0.2409, 0.3815, 0.0899], ["O", 0.3794, 0.5569, 0.149], ["O", 0.8671, 0.9035, 0.4247], ["O", 0.4783, 0.4443, 0.5926], ["O", 0.7593, 0.5109, 0.8752], ["O", 0.4409, 0.0502, 0.0605], ["O", 0.3783, 0.7182, 0.6578], ["Ta", 0.832, 0.0799, 0.4736], ["Hf", 0.5841, 0.1736, 0.9919], ["O", 0.2339, 0.1749, 0.4847], ["O", 0.1496, 0.6297, 0.0924], ["O", 0.5964, 0.2582, 0.6675], ["Hf", 0.3328, 0.2037, 0.7668], ["O", 0.5861, 0.6069, 0.714], ["O", 0.5471, 0.7938, 0.9969], ["O", 0.7323, 0.4401, 0.6512], ["O", 0.9837, 0.713, 0.959], ["Hf", 0.3977, 0.1151, 0.4364], ["Ta", 0.8611, 0.351, 0.8574], ["O", 0.7949, 0.262, 0.4758], ["O", 0.4151, 0.9331, 0.4737], ["O", 0.4146, 0.0977, 0.633], ["O", 0.1773, 0.795, 0.7518], ["O", 0.0153, 0.8338, 0.1822], ["Ta", 0.6416, 0.3413, 0.5122], ["O", 0.1892, 0.5266, 0.8503], ["N", 0.9237, 0.2924, 0.0058], ["Hf", 0.0326, 0.1261, 0.9526], ["O", 0.6935, 0.0328, 0.8755], ["Ta", 0.9777, 0.6674, 0.1294], ["O", 0.0292, 0.3716, 0.5658], ["O", 0.9674, 0.2259, 0.7825], ["O", 0.9556, 0.4858, 0.7683], ["O", 0.6773, 0.2036, 0.1429], ["O", 0.5432, 0.5321, 0.9434], ["Hf", 0.5981, 0.0674, 0.7092], ["Hf", 0.3056, 0.2065, 0.0831], ["Ta", 0.1967, 0.8375, 0.2243], ["Hf", 0.5983, 0.8595, 0.4953], ["O", 0.8599, 0.714, 0.2943], ["Hf", 0.0465, 0.8999, 0.6816], ["O", 0.6229, 0.6252, 0.1922], ["O", 0.6413, 0.4805, 0.4077], ["O", 0.1773, 0.974, 0.3225], ["O", 0.33, 0.1681, 0.2639], ["O", 0.4009, 0.3764, 0.8159], ["Hf", 0.8147, 0.903, 0.9228], ["O", 0.0062, 0.1669, 0.4429], ["Hf", 0.2135, 0.509, 0.2406], ["O", 0.3553, 0.541, 0.376]]}, "structure_after_r2scan": {"lattice_angstrom": [[11.024, -0.011, 0.039], [-0.011, 10.563, -0.126], [0.039, -0.126, 11.149]], "sites_fractional": [["O", 0.0629, 0.806, 0.5155], ["O", 0.7406, 0.7332, 0.5416], ["O", 0.98, 0.9659, 0.856], ["O", 0.2243, 0.1683, 0.9139], ["Hf", 0.5827, 0.426, 0.7775], ["Ta", 0.3922, 0.8738, 0.0221], ["N", 0.725, 0.758, 0.8482], ["Hf", 0.4538, 0.6722, 0.2681], ["O", 0.2167, 0.5502, 0.5882], ["O", 0.3806, 0.9002, 0.8413], ["Hf", 0.1449, 0.1594, 0.307], ["O", 0.2062, 0.6949, 0.3152], ["Ta", 0.9115, 0.7336, 0.483], ["O", 0.9, 0.5521, 0.4481], ["O", 0.8936, 0.055, 0.062], ["Hf", 0.0862, 0.1801, 0.6053], ["Hf", 0.8043, 0.8972, 0.245], ["Hf", 0.7527, 0.547, 0.2871], ["O", 0.8226, 0.5652, 0.1046], ["Hf", 0.7839, 0.6236, 0.7188], ["O", 0.0184, 0.5235, 0.2434], ["O", 0.4583, 0.305, 0.032], ["O", 0.7768, 0.8165, 0.0808], ["Hf", 0.3622, 0.4866, 0.9755], ["O", 0.3473, 0.6819, 0.9383], ["O", 0.2097, 0.8683, 0.0308], ["O", 0.9227, 0.7371, 0.6669], ["O", 0.5349, 0.2347, 0.4314], ["O", 0.1392, 0.1233, 0.1153], ["N", 0.688, 0.0384, 0.5412], ["O", 0.1552, 0.3638, 0.3467], ["N", 0.3766, 0.8283, 0.1906], ["O", 0.8119, 0.3718, 0.2585], ["Hf", 0.1622, 0.7084, 0.9164], ["N", 0.5466, 0.8904, 0.6778], ["O", 0.6948, 0.2906, 0.8774], ["O", 0.9422, 0.0467, 0.6134], ["O", 0.4968, 0.695, 0.4491], ["O", 0.6451, 0.8695, 0.3162], ["N", 0.1877, 0.0339, 0.6833], ["Ta", 0.1178, 0.467, 0.6972], ["Hf", 0.6847, 0.644, 0.0068], ["Hf", 0.525, 0.7584, 0.8041], ["Hf", 0.3438, 0.9089, 0.6607], ["O", 0.1959, 0.3101, 0.7057], ["O", 0.8185, 0.0846, 0.2936], ["O", 0.9934, 0.2455, 0.2415], ["Ta", 0.8464, 0.2176, 0.1578], ["O", 0.4843, 0.1392, 0.8396], ["Hf", 0.9741, 0.3786, 0.3869], ["Ta", 0.388, 0.5783, 0.5373], ["O", 0.2385, 0.38, 0.0892], ["O", 0.3765, 0.5559, 0.1495], ["O", 0.8761, 0.9044, 0.4184], ["O", 0.4792, 0.4457, 0.5892], ["O", 0.761, 0.5152, 0.8759], ["O", 0.4384, 0.0499, 0.0511], ["O", 0.381, 0.7148, 0.6571], ["Ta", 0.8384, 0.0809, 0.4739], ["Hf", 0.581, 0.1734, 0.9886], ["O", 0.2323, 0.1732, 0.4816], ["O", 0.1482, 0.6378, 0.0996], ["O", 0.5971, 0.2605, 0.6656], ["Hf", 0.3301, 0.1995, 0.7696], ["O", 0.5912, 0.6077, 0.7174], ["O", 0.5451, 0.7943, 0.9942], ["O", 0.7327, 0.4413, 0.6517], ["O", 0.9797, 0.7084, 0.9655], ["Hf", 0.3967, 0.1158, 0.437], ["Ta", 0.8627, 0.3526, 0.8604], ["O", 0.801, 0.2692, 0.4741], ["O", 0.4195, 0.932, 0.4725], ["O", 0.4159, 0.102, 0.6307], ["O", 0.1703, 0.7866, 0.758], ["O", 0.0106, 0.8314, 0.1885], ["Ta", 0.645, 0.3427, 0.5142], ["O", 0.1876, 0.5223, 0.8538], ["N", 0.9213, 0.2949, 0.0072], ["Hf", 0.0376, 0.1302, 0.9534], ["O", 0.6955, 0.0344, 0.8761], ["Ta", 0.9723, 0.6616, 0.1333], ["O", 0.0302, 0.3733, 0.5682], ["O", 0.9741, 0.2296, 0.7876], ["O", 0.9554, 0.4931, 0.7685], ["O", 0.6794, 0.1894, 0.1333], ["O", 0.5421, 0.5336, 0.943], ["Hf", 0.6035, 0.0716, 0.7108], ["Hf", 0.3078, 0.2011, 0.0855], ["Ta", 0.1951, 0.8322, 0.2171], ["Hf", 0.6018, 0.8569, 0.4956], ["O", 0.8545, 0.7106, 0.2942], ["Hf", 0.049, 0.8973, 0.6847], ["O", 0.6142, 0.623, 0.1923], ["O", 0.6432, 0.482, 0.4117], ["O", 0.1763, 0.9702, 0.3197], ["O", 0.3306, 0.1687, 0.264], ["O", 0.4023, 0.3787, 0.8146], ["Hf", 0.8181, 0.9072, 0.9275], ["O", 0.0084, 0.1717, 0.439], ["Hf", 0.2116, 0.5052, 0.239], ["O", 0.3541, 0.5304, 0.3728]]}, "run_times": ["r²SCAN and HSE06 on the channel's crystal in our DFT code (4 atoms): 11 s on 16 vCPUs (Intel Xeon).", "melt, quench and vibrations of the glass with PET-MAD, 6 runs (101 atoms): 1,751 to 3,455 s each on 4 vCPUs (AMD EPYC).", "r²SCAN relaxation of the glass in our DFT code, 6 runs (101 atoms): 184 to 347 s each on 16 vCPUs (Intel Xeon).", "levels of the glass in our DFT code, once with HSE06 and twice with dielectric-dependent PBE0, 6 runs (101 atoms): 477 to 1,176 s each on 16 vCPUs (Intel Xeon).", "melt and quench of the insulator on the channel with PET-MAD, 10 runs (280 atoms): 1,127 to 1,305 s each on 16 vCPUs (AMD EPYC).", "r²SCAN relaxation of the stack in our DFT code, 10 runs (370 atoms): 447 to 1,596 s each on 16 vCPUs (Intel Xeon)."]}